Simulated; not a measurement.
{"formula": "Zr5Sn3Sb", "space_group": "P6_3/mcm", "property": "Mössbauer parameters", "of": {"nucleus": "121Sb"}, "method": {"name": "r²SCAN", "program": "dft", "known_error": "In our tests its isomer shifts missed 16 measured ones by 0.5 mm/s on average, and its quadrupole couplings missed 83 measured ones of various elements, three of them Sb's, by 10% in the median."}, "notes": ["The parameters are for atoms at rest. Velocities are for the γ ray of 37.13 keV. The coupling is eQVzz, for the ground level's tabulated quadrupole moment Q of −543 mb (Stone, IAEA, INDC(NDS)-0833, 2021).", "The isomer shift is against InSb, from the density at the nucleus by a straight line that is fitted to the measured shifts of 16 sites. In our tests that line put InSb itself at +0.47 mm/s, and not at zero. How well it ranks similar crystals hasn't been tested.", "Spin–orbit coupling is left out, which can move the gradients at and beside Sn and Sb. In our tests it moved some heavy elements' by next to nothing, and Bi's in Bi₂Se₃ by over half."], "values": {"sites": {"Sb": {"isomer_shift_mm_per_s": 0.98, "quadrupole_coupling_mm_per_s": -10.69, "Vzz_1e21_V_per_m2": 24.4, "asymmetry": 0, "Vzz_axis": "along c (towards a neighbouring Sb)"}}}, "structure": {"cell": {"a": 8.81, "c": 5.999}, "sites": [["Zr", "4d", "1/3", "2/3", 0], ["Zr", "6g", 0.2789, 0, 0.25], ["Sn", "6g", 0.6104, 0, 0.25], ["Sb", "2b", 0, 0, 0]], "relaxed_in": "r²SCAN", "starting_structure": "a guess, made by putting other elements into another crystal's structure, and relaxing or resizing it with learned potentials"}, "ground_state": {"method": "r²SCAN", "program": "dft", "energy_above_hull_meV_per_atom": 11, "magnetic_order": "none"}, "notes_on_the_results": {"notes": ["By Löwdin's projections, Sb's valence shell holds 1.49 s and 3.55 p electrons, of which the p orbital along the axis of Vzz holds 1.04 electrons, and the two across it 1.26 each on average. These counts move charge from anions to cations, so they compare only between sites with like neighbours, and to about 0.03 electron. In our tests such counts followed large changes of a gradient, but not always those of about 10%. In a few test crystals an s electron was worth about −19 mm/s of shift, and a p electron +1.", "The remaining notes are on the crystal's structure and ground state.", "The crystal lies 11 meV per atom above another structure of this formula, one from our own calculations in space group Cmcm."]}, "run_times": {"this_property": ["r²SCAN single point with electric field gradients, 2 runs (18 atoms): 11 s (324 k-points) and 21 s (704 k-points) on 16 vCPUs (AMD EPYC).", "r²SCAN single point (18 atoms, 324 k-points): 21 s on 16 vCPUs (AMD EPYC).", "Together these used 14 vCPU-minutes."]}}